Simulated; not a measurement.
{"formula": "Sr3MgPtO6", "space_group": "R-3c", "property": "spin–orbit splittings at the band edges", "method": {"name": "r²SCAN with spin–orbit coupling", "program": "dft", "known_error": "In our tests on 11 semiconductors with no atom heavier than tellurium, r²SCAN's split-off energies were typically 5% under the measured ones (in Carrier and Wei, arXiv:cond-mat/0403409), while its gaps are usually too narrow, and its spin splittings have had only one test against measurement (Sakano et al., arXiv:1205.3005)."}, "notes": ["The bands, and so the gap, were made self-consistent with spin–orbit coupling, with no atom moved.", "The crystal has an inversion, which with time reversal keeps every level twofold, so no band's spins are split.", "Coordinates of k are in the reciprocal axes of the conventional cell.", "The remaining notes are on the crystal's structure and ground state.", "In our tests on compounds of Rh, Ir, Pd, Pt or Au with oxygen or a halogen, the gap in r²SCAN was typically 30 to 50% narrower than HSE06's, which may itself be too wide."], "structure": {"cell": {"a": 9.636, "c": 11.113}, "sites": [["Sr", "18e", 0.3654, 0, 0.25], ["Mg", "6a", 0, 0, 0.25], ["Pt", "6b", 0, 0, 0], ["O", "36f", 0.0212, 0.1724, 0.3841]], "relaxed_in": "r²SCAN", "starting_structure": "a measured one from the Crystallography Open Database"}, "values": {"r²SCAN_gap_without_the_coupling_eV": 3.16, "r²SCAN_gap_with_the_coupling_eV": 3.09, "valence_top_at": "zone-boundary point k = (0.5, 0.5, 0)", "conduction_bottom_at": "Γ", "valence_spin_splitting_meV": 0, "valence_spin_splitting_coefficient_α_eV_Å": 0, "conduction_spin_splitting_meV": 0, "conduction_spin_splitting_coefficient_α_eV_Å": 0}, "ground_state": {"method": "r²SCAN", "program": "dft", "energy_above_hull_meV_per_atom": 0, "magnetic_order": "none"}, "notes_on_the_results": {"notes": ["Without the coupling, the valence edge at Γ has three levels within 262 meV. With it, the second pair of levels there lies 152 meV lower than the first, and the third 517 meV lower. The closest fit to one threefold level has a split-off energy of 399 meV. That doesn't count as a value, since without the coupling another level lies 628 meV lower, and the coupling here may be strong enough to mingle the two.", "Without the coupling, the conduction edge isn't a threefold level that lies clear of the other bands, so it gets no split-off energy."]}, "run_times": {"this_property": ["r²SCAN+SOC single point with band energies (22 atoms, 32 k-points, with a search for the band edges): 2.5 min on 16 vCPUs (AMD EPYC)."]}}